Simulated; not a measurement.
{"property": "core-level binding energies and their shifts (XPS)", "surface": "amorphous SiO₂ with 4.1 Si–CH₃ per nm²", "species": "NF3 (nitrogen trifluoride), after a reaction on the surface. It is split into CH3F2N (with CH3 from the slab, with no bond to the surface) and F (bonded to the surface's Si). Within the adsorbate 1 F–N bond opened. Within the slab 1 Si–C bond opened.", "structure_from": "r²SCAN+rVV10 in our DFT code relaxed it, after a search with a learned potential. That search was for the whole adsorbate and met this product on the way, so other products may lie lower, and the barrier to it wasn't calculated. In that functional it lies at -3.46 eV from the clean slab and the free adsorbate.", "series": ["Core levels of the products of the adsorption of fluorinating gases on amorphous SiO₂ with 4.1 Si–CH₃ per nm², changing the gas", "Core levels of the products of the adsorption of the compounds MF3 on amorphous SiO₂ with 4.1 Si–CH₃ per nm², changing the central atom M", "Core levels of the products of the adsorption of NF3 on the metals, nitrides and oxides that meet in selective deposition, changing the surface", "Core levels of the products of the adsorption of NF3 on amorphous SiO₂, changing how the surface is ended"], "slab": "The slab was cut from a glass that the learned potential PET-MAD-S 1.6 quenched from the melt, and that r²SCAN+rVV10 relaxed to zero stress. Its lower part is held, and the cut bonds there are capped with H or OH. That potential chose which silanols to condense, and annealed the top, and r²SCAN+rVV10 then chose among several forms. CH₃ took the place of every silanol's OH, and one Si bears two. Here its cell has 54 O, 29 Si, 24 H, 6 C, N and 3 F in all, on 1.45 nm², which makes 0.69 of the added species per nm². This is one patch of 1.5 nm² of one glass, whose sites differ from each other and from other patches'. It has strained small rings, and hollows about 5 Å deep. Its CH₃ are crowded, so taking one off can also release strain.", "definition": "A binding energy is the energy that takes one electron out of that atom's core shell, with the other electrons relaxed and the nuclei held, as in the main line of an X-ray photoelectron spectrum (XPS). It counts from the clean face's vacuum level, with the substrate's own lines held where they are on the clean face, as spectra are aligned in practice. A measured spectrum counts from the sample's Fermi level, and so lies several eV lower, so it's the distances between the lines here, the substrate's included, that compare with one. A shift is this line less the other, so that a positive one is a higher binding energy. Its initial-state part is the change in the depth of the shell's Kohn–Sham level without a hole, and its final-state part is the rest, which is negative where the hole is better screened. Satellites, multiplets and vibrations are left out.", "method": "Plane-wave PAW DFT in VASP 6.6.1, in r²SCAN, HSE06 and PBEsol, all on that one structure, with a cutoff of 450 eV, real-space projectors, Gaussian smearing of 0.05 eV, the Γ point, and the Coulomb kernel cut off across the vacuum. The PAW files are O, Si_GW, H, C, N_GW and F. Each energy is the difference of two self-consistent total energies, with and without the hole (ΔSCF). The hole is spherical and has no spin, and the rest of the core is frozen. The runs have no spin. The electron leaves the slab. Our own classical correction turns the thin slab, with a hole in every cell, into a thick solid with one hole. It treats the hole as a charge in a layered dielectric (after Komsa and Pasquarello, Phys. Rev. Lett. 110, 095505, 2013), whose permittivity is the slab's own answer to a field in r²SCAN. With a hole the bands' fillings are held, with few or no empty bands, so VASP's warnings of too few bands and of their order are expected. The energy is minimised until a step gains under 3 meV, or for at most 16 steps (twice, if those still gain over 30), in PBEsol from the ground state's orbitals, and then in each other functional from the last one's. That aims at the state which grows out of the ground state, though where the hole pulls an empty level down, electrons can drift into it. Charges are Bader's, from critic2, and count the hole's own. They're only a rough guide to a shift, since a hole makes its atom's basin swell, and the border between two atoms of one element moves easily. So a species' gain of Bader electrons overstates what the hole draws from the slab, most of all where its atom is bonded to the surface. A bond here is a distance within about 0.4 Å of the sum of two covalent radii.", "scale": "The calculation gives only differences, so each functional is made to match one measured line of each element, which no shift depends on: F 1s at 694.31 eV in HF gas (as given by Beach, 1985); N 1s at 405.52 eV in NH3 gas (as given by Jana and Herbert, 2023); Si 2p3/2 at 107.1 eV in SiH4 gas (our estimate from the 107.3 eV that Ozaki et al., 2016 give for Si 2p, which we take for the doublet's centre); C 1s at 290.84 eV in CH4 gas (as given by Wang and Chong, 2025); O 1s at 539.9 eV in H2O gas (as given by Ozaki et al., 2016).", "known_errors": "Our lab check was on OH, water and small molecules on oxides, half of them on TiO₂. r²SCAN missed 14 measured shifts between two lines of one element in one sample by 0.30 eV on average, or 11% of their mean size (HSE06 by 0.31 eV and PBEsol by 0.29 eV), and by 1.1 at most, and had the right sign in 14 of the 14 of 0.2 eV or more. It missed 4 distances between lines of unlike elements by 0.34 eV on average, or 0.16% (HSE06 by 0.26 eV and PBEsol by 0.53 eV), and by 0.5 at most. That met our own marks. It had no case like this one, with such a species on this sort of substrate, so these values' errors may be larger. On the molecules by which we chose the PAW files, r²SCAN's shifts differed on average from those of all-electron PySCF, whose whole core relaxes, by 0.03 eV for F (3%; 8 molecules; 0.01 eV in the final-state part alone), 0.04 eV for N (1%; 8 molecules; 0.02 eV in the final-state part alone), 0.18 eV for Si (7%; 6 molecules; 0.11 eV in the final-state part alone), 0.05 eV for C (1%; 10 molecules; 0.03 eV in the final-state part alone) and 0.03 eV for O (2%; 8 molecules; 0.05 eV in the final-state part alone). In tests on a few insulators and semiconductors, a line moved by 0.03 eV on average and 0.16 at most with the holes twice as far apart, at the same coverage (21 holes, in PBEsol); by 0.03 eV on average and 0.10 at most with a thicker slab (9 holes, in PBEsol); by 0.01 eV on average and 0.08 at most with a finer k-mesh (15 holes, in PBEsol); by 0.03 eV on average and 0.13 at most with a cutoff of 600 eV and exact projectors (9 holes, in r²SCAN). Between our thin slabs of one compound, the distance of the substrate's own lines from each other varies by up to about 0.4 eV (0.7 in SrTiO₃). No shift of a surface species from a free molecule was checked against measurements, and such a one also has the error of the face's vacuum level. The lines are for this coverage, and include the field of the species in the other cells. In three PBEsol tests outside metals, a quarter of the coverage moved a line by 0.14 to 0.37 eV, or 14 to 27% of the species' change to the vacuum level. A line also depends on its structure: bonds 0.02 Å shorter moved one molecule's Hf 4f by 0.22 eV.", "substrate": {"about": "Its own lines are of a hole on one atom near the clean slab's middle, which is only 5 Å under its outermost atoms, moved by their initial-state shifts to the mean of that element's atoms there.", "binding_energy_eV": {"Si 2p3/2": {"r²SCAN": 108.09, "HSE06": 108.1, "PBEsol": 107.83}, "O 1s": {"r²SCAN": 537.34, "HSE06": 537.28, "PBEsol": 537.31}}, "standard_deviation_of_those_atoms'_levels_in_r²SCAN_eV": {"Si": 0.22, "O": 0.18}, "electronic_permittivity_in_the_slab's_middle_in_r²SCAN": 2.3, "change_of_the_vacuum_level_from_the_clean_face's_in_r²SCAN_eV": 0.02}, "lines": [{"line": "F 1s", "atom": "F1", "which_is": "F, bonded to Si of the surface", "atoms_like_it_with_itself": 1, "bond_lengths_ang": {"surface Si": [1.59]}, "height_over_the_clean_face's_outermost_heavy_atom_ang": -0.5, "binding_energy_eV": {"r²SCAN": 691.93, "HSE06": 691.86, "PBEsol": 691.83}, "shifts": [{"from": "free NF3's F bonded to N", "eV": {"r²SCAN": -2.86, "HSE06": -2.99, "PBEsol": -2.95}, "initial-state_part_in_r²SCAN_eV": -2.32, "final-state_part_in_r²SCAN_eV": -0.54}], "in_r²SCAN": {"bader_charge_without_and_with_the_hole_e": [-0.85, -0.02], "species'_gain_of_bader_electrons_with_the_hole": 0.18, "correction_for_the_hole's_images_already_included_eV": 2.31}}, {"line": "N 1s", "atom": "N2", "which_is": "N in F2N, bonded to 2 F, and to C of the surface", "atoms_like_it_with_itself": 1, "bond_lengths_ang": {"F": [1.42, 1.42], "surface C": [1.46]}, "height_over_the_clean_face's_outermost_heavy_atom_ang": 1.7, "binding_energy_eV": {"r²SCAN": 409.81, "HSE06": 410.06, "PBEsol": 409.78}, "shifts": [{"from": "free NF3's N bonded to 3 F", "eV": {"r²SCAN": -4.39, "HSE06": -4.46, "PBEsol": -4.35}, "initial-state_part_in_r²SCAN_eV": -3.13, "final-state_part_in_r²SCAN_eV": -1.26}], "in_r²SCAN": {"bader_charge_without_and_with_the_hole_e": [0.15, 0.07], "species'_gain_of_bader_electrons_with_the_hole": 0.37, "correction_for_the_hole's_images_already_included_eV": 2.62}}, {"line": "F 1s", "atom": "F3", "which_is": "F in F2N, bonded to N", "atoms_like_it_with_itself": 2, "bond_lengths_ang": {"N": [1.42]}, "height_over_the_clean_face's_outermost_heavy_atom_ang": 2.5, "binding_energy_eV": {"r²SCAN": 692.47, "HSE06": 692.49, "PBEsol": 692.48}, "shifts": [{"from": "free NF3's F bonded to N", "eV": {"r²SCAN": -2.32, "HSE06": -2.36, "PBEsol": -2.29}, "initial-state_part_in_r²SCAN_eV": -1.26, "final-state_part_in_r²SCAN_eV": -1.06}], "in_r²SCAN": {"bader_charge_without_and_with_the_hole_e": [-0.36, 0.18], "species'_gain_of_bader_electrons_with_the_hole": 0.26, "correction_for_the_hole's_images_already_included_eV": 2.64}}, {"line": "Si 2p3/2", "atom": "Si4", "which_is": "surface Si bonded to 3 O, and to F of the species", "atoms_like_it_with_itself": 1, "bond_lengths_ang": {"O": [1.6, 1.63, 1.64], "species F": [1.59]}, "height_over_the_clean_face's_outermost_heavy_atom_ang": -1.6, "binding_energy_eV": {"r²SCAN": 108.54, "HSE06": 108.59, "PBEsol": 108.27}, "shifts": [{"from": "the substrate's own line", "eV": {"r²SCAN": 0.46, "HSE06": 0.48, "PBEsol": 0.44}, "initial-state_part_in_r²SCAN_eV": 0.19, "final-state_part_in_r²SCAN_eV": 0.27}], "in_r²SCAN": {"bader_charge_without_and_with_the_hole_e": [3.22, 3.49], "correction_for_the_hole's_images_already_included_eV": 2.23}}, {"line": "C 1s", "atom": "C5", "which_is": "surface C bonded to 3 H, and to N of the species", "atoms_like_it_with_itself": 1, "bond_lengths_ang": {"H": [1.09, 1.09, 1.09], "species N": [1.46]}, "height_over_the_clean_face's_outermost_heavy_atom_ang": 2.4, "binding_energy_eV": {"r²SCAN": 291.93, "HSE06": 291.97, "PBEsol": 291.85}, "in_r²SCAN": {"bader_charge_without_and_with_the_hole_e": [0.31, -0.79], "correction_for_the_hole's_images_already_included_eV": 2.65}}], "agreement_of_the_functionals": {"shifts_whose_sign_they_agree_on": 4, "shifts_whose_sign_they_disagree_on": 0, "their_mean_span": "0.09 eV, or 3% of the shifts' mean size"}, "clean_face's_top_atoms'_binding_energies_in_r²SCAN_eV": ["C bonded to 3 H and Si, 0.7 Å deep: 289.31", "Si bonded to 3 O and C, 1.6 Å deep: 107.43", "Si bonded to 2 O and 2 C, 1.8 Å deep: 106.66", "Si bonded to 4 O, 2.1 Å deep: 108.08"], "structure": {"about": "In Å, with z along the outward normal. The atoms with lines are numbered, and the rest of the species and the slab's nearest atoms follow.", "cell_ang": [[12.048, 0.0, 0.0], [-0.184, 12.041, 0.0], [0.0, 0.0, 24.0]], "atoms": ["F1 0.00 0.00 0.00", "N2 -2.09 -0.32 2.18", "F3 -3.23 -0.38 3.01", "Si4 -0.44 1.13 -1.03", "C5 -1.16 0.53 2.91", "F -1.56 -1.62 2.34", "H -0.22 0.51 2.37", "H -1.58 1.54 2.88", "H -1.04 0.19 3.94", "O -2.02 1.40 -0.98", "O 0.41 2.43 -0.55", "O 0.01 0.64 -2.54", "H -1.89 -1.58 -0.17", "H -1.27 -1.25 -1.79", "H -4.41 0.33 0.81", "Si 1.53 2.96 -1.61", "H -3.82 -2.04 0.71", "C -2.18 -1.34 -1.19", "Si -3.15 0.22 -1.32", "Si 1.52 0.57 -3.14", "O 2.30 1.60 -2.14", "H -0.49 -3.75 0.53", "O 0.68 3.77 -2.73"]}, "run_times": ["the ground state of a slab in VASP, in PBEsol and then r²SCAN and then HSE06, with its answer to a field (117 atoms): 798 s on 16 vCPUs (AMD EPYC).", "a core hole of a slab in VASP, in PBEsol and then r²SCAN and then HSE06, 5 runs (117 atoms): 518 to 746 s each on 16 vCPUs (AMD EPYC, Intel Xeon)."]}